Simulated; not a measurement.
{"formula": "K3Fe2Br8", "space_group": "P-1", "property": "relaxed structure and formation energy", "method": {"name": "r²SCAN+U+rVV10 (U = 2.5 eV on Fe)", "program": "dft", "known_error": "On oxides and halides with a U in our tests, it missed measured formation enthalpies by 0.03 eV per atom and volumes by 2% on average. Its competing phases and elements may have used any of our builds. Put on one zero, their energies agreed within 0.13 meV per atom in nine of ten, but about one magnetic run in fifty ended in another state."}, "notes": ["A learned potential took the relaxation's first steps, and DFT finished it. No distortion of lower symmetry was looked for, except any that an order of spins or orbitals brings, so the crystal may be unstable against one.", "The hull is built from a list of measured and predicted phases of these elements, in the same method. Most of those were relaxed by a learned potential and then loosely by DFT, which in a few left the potential's cell as it was.", "The energies of the metals with a U, and of O₂, F₂ and Cl₂, each have a shift that is fitted to measured formation enthalpies.", "The states at the Fermi level are averaged over about 0.1 eV.", "A label such as K1 counts that element's sites, in the structure's order.", "The formation energy is relative to bcc K, Fe's fitted energy and solid Br₂.", "r²SCAN+U+rVV10 can choose the wrong magnetic order, or give one to a crystal that really has none.", "With a U, an order of the d orbitals can distort a crystal far more than it really does."], "caution": "Some of these results are doubtful; see the notes after them.", "structure": {"cell": {"a": 7.397, "b": 7.417, "c": 9.925, "alpha": 111.57, "beta": 90.21, "gamma": 119.52}, "sites": [["K", "1a", 0, 0, 0], ["K", "2i", 0.2009, 0.4023, 0.6014], ["Fe", "2i", 0.4093, 0.8154, 0.2212], ["Br", "2i", 0.2002, 0.5243, 0.3046], ["Br", "2i", 0.2165, 0.0142, 0.6878], ["Br", "2i", 0.3227, 0.6404, 0.9569], ["Br", "2i", 0.3303, 0.1105, 0.3119]], "relaxed_in": "r²SCAN+U+rVV10 (U = 2.5 eV on Fe)", "before_relaxation": {"source": "a calculated one from the Alexandria database", "space_group": "R-3m", "cell": {"a": 7.625, "c": 27.718}, "sites": [["K", "3a", 0, 0, 0], ["K", "6c", 0, 0, 0.2037], ["Fe", "6c", 0, 0, 0.4063], ["Br", "6c", 0, 0, 0.3207], ["Br", "18h", 0.1625, 0.8375, 0.102]]}}, "values": {"formation_energy_eV_per_atom": -1.277, "energy_above_hull_meV_per_atom": 55, "band_gap_eV": 0.0, "states_at_fermi_level_per_eV_per_atom": 0.65, "unenhanced_sommerfeld_coefficient_mJ_per_K2_per_mol_of_atoms": 1.53, "density_g_per_cm3": 3.36, "volume_Å3_per_atom": 33.0, "magnetic_order": "antiferromagnetic", "kind_of_order_is_decided_in_this_method": false, "net_moment_μB_per_formula_unit": 0.0, "dimensions_of_bonding": 3, "is_polar": false, "nearest_neighbours_Å": {"Fe–Br": 2.38, "K–Br": 3.19}, "neighbours": {"K1": "6 Br (2 at 3.48 and 4 at 3.51 Å)", "K2": "7 Br at 3.19 to 3.39 Å", "Fe": "4 Br (1 at 2.38 and 3 at 2.40 Å) [FeBr₄ tetrahedron]", "Br1, Br2 and Br4": "1 Fe at 2.40 Å and 3 K at 3.34 to 3.51 Å", "Br3": "1 Fe at 2.38 Å and 1 K at 3.19 Å"}, "lowest_mixture_of_other_formulas": [{"formula": "KFeBr4", "space_group": "Pnna", "share_of_atoms": 0.462, "formation_energy_eV_per_atom": -1.126, "structure_is_by_analogy": true}, {"formula": "KFeBr3", "space_group": "Pnma", "share_of_atoms": 0.385, "formation_energy_eV_per_atom": -1.32, "structure_is_from": "the Materials Project"}, {"formula": "KBr", "space_group": "Fm-3m", "share_of_atoms": 0.154, "formation_energy_eV_per_atom": -1.979, "structure_is_from": "the Materials Project"}], "energy_above_that_mixture_meV_per_atom": 55}, "notes_on_the_results": {"notes": ["The crystal's relaxation began in space group R-3m with 13 atoms in the primitive cell, and didn't keep that symmetry.", "Another structure of this formula, one from Alexandria in space group C2/m, lies 8 meV per atom above the crystal.", "The magnetic order is undecided, since the lowest states are too close to rank with confidence.", "Occupations of the d shells' natural orbitals, out of 1 for each spin, with U = 2.5 eV on Fe: Fe, majority 1.00 × 5 and minority 0.62, 0.17, 0.16, 0.12, 0.08.", "The electrons with a U may settle in several states, and this is the lowest that a search found in this cell. The orbitals with a U have less symmetry than the starting structure, and the atoms were free to follow.", "Any gap is under 0.05 eV. Its Fermi level lies less than 0.1 eV above a gap of about 1.0 eV, with 2 electrons between them for every 26 atoms, and less than 0.1 eV below a gap of about 1.7 eV, with 2 holes between them for every 26 atoms.", "The crystal comes out as a metal with its U, which suits insulators: a U favours moments, and an order of charges or orbitals that would open a gap can be missed."]}, "run_times": {"relaxation_and_ground_state": ["The learned potential PET-OMat, first guess at the structure, which DFT may not use (13 atoms): 10 s on 4 vCPUs (AMD EPYC).", "r²SCAN+U+rVV10 single point, 2 runs (13 atoms, 25 k-points, spin-polarised): 84 s to 5.0 min each on 4 vCPUs (Intel Xeon).", "r²SCAN+U+rVV10 search for the lowest filling of the orbitals, 3 runs (13 atoms, spin-polarised, light settings): from 8.8 min (2×2×2 k-mesh) to 12 min (9 k-points) on 4 vCPUs (Intel Xeon), summing to 31 min.", "r²SCAN+U+rVV10 search for the lowest filling of the orbitals (26 atoms, 4 k-points, spin-polarised, light settings): 6.6 min on 16 vCPUs (Intel Xeon).", "r²SCAN+U+rVV10 single point, 5 runs (13 atoms, spin-polarised): from 18 s (24 k-points) to 55 s (25 k-points) on 4 vCPUs (Intel Xeon), summing to 2.5 min.", "r²SCAN+U+rVV10 single point, 45 runs: from 5 s (13 atoms, 72 k-points, light settings) to 2.8 min (26 atoms, 48 k-points, spin-polarised, light settings) on 16 vCPUs, summing to 24 min.", "r²SCAN+U+rVV10 relaxation, 8 runs (spin-polarised): from 13 s (13 atoms, 100 k-points, 2 steps) to 7.9 min (26 atoms, 120 k-points, 7 steps) on 16 vCPUs, summing to 14 min.", "r²SCAN+U+rVV10 single point with band energies (26 atoms, 120 k-points, bands at 179 k-points, spin-polarised): 6.1 min on 16 vCPUs (Intel Xeon).", "Together these used 16 vCPU-hours."]}}